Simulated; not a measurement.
{"formula": "MgGa2Se4", "space_group": "I-4", "property": "effective masses", "method": {"name": "r²SCAN+rVV10 without spin–orbit coupling or phonons, as the bare bands' conductivity masses, averaged over each edge's carriers at 300 K", "program": "The DFT code and BoltzTraP2 26.3.1", "known_error": "In our tests against HSE06 with spin–orbit coupling, r²SCAN's mean masses were 8% off for the electrons of 12 semiconductors and 13% off for the holes of nine, which were mostly too light."}, "notes": ["A carrier's mass is the harmonic mean over directions.", "The distance to the next band is the least at one k-point, among the states within 0.1 eV of the edge.", "The remaining notes are on the crystal's structure and ground state.", "The gap in r²SCAN+rVV10 is typically 20 to 30% too narrow, by our tests."], "caution": "The crystal's structure or ground state is in some doubt; see the notes after the results.", "structure": {"cell": {"a": 5.719, "c": 10.741}, "sites": [["Mg", "2a", 0, 0, 0], ["Ga", "2b", 0, 0, 0.5], ["Ga", "2c", 0, 0.5, 0.25], ["Se", "8g", 0.2308, 0.2445, 0.6357]], "relaxed_in": "r²SCAN+rVV10", "starting_structure": "a calculated one, made by putting other elements into a structure from the Materials Project or the Crystallography Open Database and relaxing it with the learned potential PET-OMat"}, "values": {"electron_mass_mₑ": 0.22, "electron_masses_by_direction_mₑ": {"in the ab plane": 0.21, "along c": 0.26}, "electron_density_of_states_mass_mₑ": 0.21, "effective_density_of_conduction_states_at_300_K_per_cm3": 2.5e+18, "conduction_bottom_at": "Γ", "distance_to_the_next_conduction_band_eV": 0.72, "hole_mass_mₑ": 1.1, "hole_masses_by_direction_mₑ": {"in the ab plane": 1.2, "along c": 1.1}, "hole_density_of_states_mass_mₑ": 4.1, "effective_density_of_valence_states_at_300_K_per_cm3": 2.1e+20, "valence_top_at": "Γ", "distance_to_the_next_valence_band_eV": 0.0}, "ground_state": {"method": "r²SCAN+rVV10", "program": "dft", "energy_above_hull_meV_per_atom": 0, "magnetic_order": "none"}, "notes_on_the_results": {"notes": ["The remaining notes are on the crystal's structure and ground state.", "Learned potentials relaxed some other structures of this formula and put them higher, and DFT didn't calculate them, so one may still be lower."]}, "run_times": {"this_property": ["r²SCAN+rVV10 single point with band energies, 2 runs (7 atoms, 4×4×4 k-mesh): 6 s (bands at 1 k-point) and 13 s (bands at 48 k-points) on 4 vCPUs (AMD EPYC).", "r²SCAN+rVV10 single point with band energies, 5 runs (7 atoms, 4×4×4 k-mesh): from 8 s (bands at 265 k-points) to 13 s (bands at 320 k-points) on 16 vCPUs, summing to 55 s.", "BoltzTraP2, band interpolation and Boltzmann transport (7 atoms, 4 bands, 831 irreducible k-points): 38 s on 4 vCPUs (AMD EPYC).", "Together these used 18 vCPU-minutes."]}}